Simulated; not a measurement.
{"formula": "ZrNi5", "space_group": "F-43m", "property": "relaxed structure and ground state", "method": {"name": "optB86b-vdW", "program": "VASP 6.6.1", "in_general": "The crystal is relaxed with density functional theory in VASP, a plane-wave PAW code, using optB86b-vdW, a nonlocal van der Waals functional, with spin. DFT starts from a learned potential's guess (PET-MAD or PET-OMat) where that lies near the starting structure, and from the starting structure too where the guess goes far. A few collinear magnetic orders are tried wherever a moment survives, and the relaxation keeps the starting symmetry unless such an order lowers it. All this is at 0 K, for perfectly ordered crystals, without zero-point energy, spin–orbit coupling or a Hubbard U. VASP gives the energies, forces and stresses, and our own optimiser moves the atoms and the cell, with the stress corrected for the finite cutoff."}, "structure": {"cell": {"a": 6.652}, "sites": [["Zr", "4a", 0, 0, 0], ["Ni", "4c", 0.25, 0.25, 0.25], ["Ni", "16e", 0.624, 0.624, 0.624]], "relaxed_in": "optB86b-vdW", "starting_structure": "a calculated one from the Materials Project", "before_relaxation": {"space_group": "F-43m", "cell": {"a": 6.648}, "sites": [["Zr", "4a", 0, 0, 0], ["Ni", "4c", 0.25, 0.25, 0.25], ["Ni", "16e", 0.6235, 0.6235, 0.6235]]}}, "values": {"volume_Å3_per_atom": 12.26, "density_g_per_cm3": 8.68, "formation_energy_eV_per_atom": -0.345, "band_gap_eV": 0.0, "magnetic_order": "none"}, "notes_on_the_results": {"notes": ["Relaxed ZrNi₅: space group F-43m, 6 atoms in the primitive cell, 12.26 Å³ per atom, 8.68 g/cm³", "Neighbours: Zr has 16 Ni (12 at 2.76 and 4 at 2.88 Å). Ni1 has 12 Ni at 2.76 Å and 4 Zr at 2.88 Å. Ni2 has 9 Ni (3 at 2.33, 3 at 2.37 and 3 at 2.76 Å) and 3 Zr at 2.76 Å [icosahedron].", "Formation energy: −0.345 eV per atom, from hcp Zr (space group P6_3/mmc) and ferromagnetic fcc Ni (space group Fm-3m).", "Magnetism: no moments. No lower state came from starting with parallel or opposed spins. The first, coarse run had moments, which died in the relaxation.", "Band gap (optB86b-vdW): none, so it is a metal. The density of states at the Fermi level, averaged over about 0.1 eV, is 1.22 per eV per atom."]}, "run_times": {"this_calculation": ["VASP, optB86b-vdW single point, 15 runs: from 37 s (6 atoms, 7×7×7 k-mesh, light settings) to 5.0 min (12 atoms, 256 k-points, spin-polarised, light settings) on 16 vCPUs, summing to 26 min.", "The learned potential PET-OMat, finite-difference Hessian to precondition DFT's relaxation, 2 runs (6 atoms): 9 to 11 s each on 4 vCPUs (Intel Xeon).", "VASP, optB86b-vdW relaxation, 2 runs (6 atoms, 7×7×7 k-mesh, spin-polarised, 3 steps): 4.6 to 4.8 min each on 16 vCPUs.", "VASP, optB86b-vdW single point with band energies (6 atoms, 9×9×9 k-mesh, bands at 68 k-points): 83 s on 16 vCPUs (Intel Xeon).", "Together these used 9.9 vCPU-hours."]}}